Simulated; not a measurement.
{"formula": "Mg2Au8Al", "space_group": "Immm", "property": "optical response and colour of a metal", "method": {"name": "r²SCAN", "program": "dft", "known_error": "In our tests on 21 metals, its reflectance near 633 nm missed the measured one by 4 percentage points in the median, but by 19 to 28 in copper, TiN and AuAl₂, and in an earlier test by 38 in VN."}, "notes": ["The spectrum is that of independent particles, without local fields or spin–orbit coupling. The free electrons' damping isn't calculated, but taken as 0.1 eV. The transitions between bands are smeared by 0.1 eV, and their lifetimes, which would smooth peaks and dips, are left out.", "A reflectance is a flat surface's at normal incidence, and the colour is that of its mirror reflection in daylight. They and ε are means over polarisations. The film is free-standing and has that mean ε, and the sunlight is AM1.5G. The sphere is far smaller than the wavelength, and a value for a range is a mean over photon energy.", "r²SCAN puts the filled d bands of Au too high, so any transitions from them begin too low, in a true metal by some tenths of an eV.", "The lowest plasmon is taken as the first energy at which ε₁ rises through zero with an ε₂ under 2, or under 5 if that zero is sharp."], "values": {"unscreened_plasma_energy_of_free_electrons_eV": 6.45, "least_unscreened_plasma_energy_over_polarisations_eV": 5.61, "polarisation_of_plasmon_and_onset": "along a", "lowest_plasmon_eV": null, "interband_onset_eV": null, "reflectance_percent": {"450 nm": 68, "550 nm": 71, "633 nm": 75, "650 nm": 76}, "permittivity_at_633_nm": {"ε1": -16, "ε2": 14}, "interband_ε2": {"0.5 eV": 85, "0.75 eV": 66, "1 eV": 46, "1.25 eV": 34, "1.5 eV": 22, "2 eV": 13, "3 eV": 7.0, "5 eV": 4.2}, "plasmonic_quality_−ε1/ε2_at_633_nm": 1.1, "colour_CIELAB": {"L*": 88, "a*": 2, "b*": 3, "C*": 4}, "sunlight_absorbed_by_an_opaque_piece_percent": 24, "daylight_through_a_10_nm_film_percent": 28, "width_of_hyperbolic_range_eV": 0.0, "absorption_of_a_small_sphere_in_water_um2_per_um3": {"400 to 700 nm": 19, "700 to 1350 nm": 2.6}, "mean_interband_ε2_from_800_to_2500_nm": 48}, "structure": {"cell": {"a": 4.544, "b": 6.232, "c": 13.649}, "sites": [["Mg", "4i", 0, 0, 0.1905], ["Au", "4g", 0, 0.241, 0], ["Au", "4j", 0.5, 0, 0.3176], ["Au", "8l", 0, 0.2739, 0.3649], ["Al", "2c", 0.5, 0.5, 0]], "relaxed_in": "r²SCAN", "starting_structure": "a calculated one from the Alexandria database"}, "ground_state": {"method": "r²SCAN", "program": "dft", "energy_above_hull_meV_per_atom": 22, "magnetic_order": "none"}, "notes_on_the_results": {"notes": ["The free electrons' plasma energy is 6.45 eV (7.2 along a, 6.5 along b and 5.6 along c). The plasmon is given for light polarised along a, where the crystal conducts best. That polarisation's ε₁ first rises through zero at 6.61 eV, but with an ε₂ of 3.3 that is too damped to count as a plasmon. With such a loss a zero counts only if its width is under a fifth of its energy, and this one's width is more than that energy. That polarisation has no plasmon up to 22 eV.", "For light polarised along a, the ε₂ of the transitions between bands is already over 1 at 0.3 eV, the lowest energy that is looked at, so no onset is given.", "At 633 nm, by axis, ε is −15 + 13i along a, −20 + 12i along b and −14 + 18i along c. Depending on the polarisation, it reflects 74% along a, 81% along b and 70% along c, a contrast of 11 points.", "The absorption of a small sphere of it in water has no strong, clear peak between 0.5 and 5 eV, but rises to 98 μm² per μm³ by 5 eV. The sphere's plasmon needs ε₁ near −3.5 and a small ε₂.", "From 6.04 eV to 6.60 eV, ε₁ is negative for one polarisation and positive for another, and that is the widest of several such stretches. But to count as hyperbolic it has to be larger in size than ε₂ in both, and no such range is 0.05 eV wide. Within that stretch it comes nearest at 6.27 eV, where ε is −0.24 + 3.5i along a, 0.24 + 3.5i along b and −0.22 + 3.3i along c."]}, "run_times": {"this_property": ["r²SCAN single point with independent-particle optics (11 atoms, 320 k-points, 160-point k-mesh for the optics, 148 bands, k·p interpolation between the k-points): 2.1 min on 4 vCPUs (AMD EPYC)."]}}